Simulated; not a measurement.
{"formula": "Ti2V2Zn", "space_group": "I4/mmm", "property": "magnetic moments under pressure", "method": {"name": "r²SCAN, from cells of slightly less and more volume with the shape and atoms relaxed, at 0 K", "program": "dft", "known_error": "In our tests of r²SCAN on three strongly magnetic metals, the net moment's fall with pressure was within 12% of the measured one in two of them, but three times too small in YFe₂, and in 29 crystals whose d ln m/d ln V was 1 or more, another meta-GGA found no magnetic order in half, and typically differed by a factor of two in the rest."}, "notes": ["r²SCAN can give V, Cr or Mn moments that are too large, or that the real metal lacks, and may then make it far too soft. In one test, on ten metals in which a third or more of the atoms were of those elements and had at least 1 μB, three bulk moduli were 24 to 43% below the measured ones, and the rest within 18%.", "The remaining notes are on the crystal's structure and ground state.", "r²SCAN can give a metal moments that are too large, or that the real one lacks, and can choose the wrong order."], "caution": "The crystal's structure or ground state is in some doubt; see the notes after the results.", "structure": {"cell": {"a": 3.115, "c": 15.575}, "sites": [["Ti", "4e", 0, 0, 0.3959], ["V", "4e", 0, 0, 0.2054], ["Zn", "2a", 0, 0, 0]], "relaxed_in": "r²SCAN", "starting_structure": "a guess, made by putting other elements into another crystal's structure, and relaxing or resizing it with learned potentials"}, "values": {"log_moment_slope_with_log_volume": 6.02, "hydrostatic_bulk_modulus_GPa": 109}, "ground_state": {"method": "r²SCAN", "program": "dft", "energy_above_hull_meV_per_atom": 13, "magnetic_order": "antiferromagnetic"}, "notes_on_the_results": {"notes": ["With 2% less and more volume (steps of 0.02 in ln V), and the shape and atoms relaxed, in the same magnetic order, the pressure changes by +2.28 and −2.09 GPa, which is a bulk modulus of 109 GPa. Each 1% of volume changes a by 0.31% and c by 0.37%.", "The integral of the spin density's size, which is 0.70 μB per atom, changes by −12.58% when squeezed and by +11.49% when stretched, so d ln m/d ln V is 6.02.", "The remaining notes are on the crystal's structure and ground state.", "In its magnetic order, a distortion strains the crystal by up to 1.2%, which is averaged out in the structure that is given."]}, "run_times": {"this_property": ["r²SCAN relaxation in a fixed cell, 8 runs (10 atoms, 576 k-points, spin-polarised): from 20 s (3 steps) to 31 s (4 steps) on 16 vCPUs (AMD EPYC), summing to 3.3 min."]}}